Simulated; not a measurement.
{"formula": "SrO", "space_group": "Fm-3m", "property": "point defect", "of": {"defect": "C on O's site"}, "method": {"name": "r²SCAN supercell at one k-point, searched from several starting structures in PBEsol, relaxed in VASP, given its energies by single points in our DFT code, corrected for its size, and set against HSE06's band edges", "program": "VASP 6.6.1 for the supercells' structures, with our DFT code for their energies, our DFT code for the band edges and the permittivity, our DFT code for the search for higher spins, and pydefect 0.10.1 for the correction", "known_error": "Twenty-four acceptors' levels were 0.26 eV from measured ones on average, and mostly too deep; formation energies were 0.5 eV off for Schottky and Frenkel pairs, nearly all in halides, and a like calculation of neutral oxygen vacancies was 0.8 eV off. All those tests but the oxygen vacancies' had VASP's energies for the supercells, and not our DFT code's. For those energies the cells weren't relaxed again in our DFT code, which would usually change the energies only slightly. A capture's relaxation and emission peak are more sensitive to that."}, "notes": ["The remaining notes are on the crystal's structure and ground state.", "The gap in r²SCAN is typically 20 to 30% too narrow, by our tests."], "caution": "The crystal's structure or ground state is in some doubt; see the notes after the results.", "values": {"host_band_gap_eV": 4.8, "stable_charges": [4, 0, -1, -2], "further_charges_may_be_stable": true, "transition_levels": [{"charges": "+4/0", "above_valence_band_eV": 2.01, "below_conduction_band_eV": 2.79}, {"charges": "0/-1", "above_valence_band_eV": 3.39, "below_conduction_band_eV": 1.4}, {"charges": "-1/-2", "above_valence_band_eV": 4.36, "below_conduction_band_eV": 0.44}], "formation_energy_with_fermi_level_at_valence_band_top_eV": {"+4": -4.88, "+3": -2.5, "+2": -0.83, "+1": 1.39, "0": 3.17, "-1": 6.56, "-2": 10.92}, "formation_energy_with_fermi_level_in_mid_gap_eV": 3.17, "growth_for_these_energies": {"favours_the_defect": "most", "chemical_potentials_from_elements_at_0_K_eV": {"C": -0.29, "O": -5.95}, "in_equilibrium_with": ["elemental Sr", "solid Sr₂C₃ from our own calculations"]}, "unpaired_electrons": {"+4": 0, "0": 2, "-1": 1, "-2": 0}, "capture_of_a_carrier": {"charge_before": 4, "captures": "electron", "zero_phonon_line_eV": 2.42, "relaxation_energy_eV": 1.39, "mean_phonon_energy_meV": null, "huang_rhys_factor": null, "classical_barrier_to_nonradiative_capture_eV": null, "emission_peak_if_radiative_eV": 1.03, "emission_width_at_300_K_eV": 0.67}}, "structure": {"cell": {"a": 5.16}, "sites": [["Sr", "4a", 0, 0, 0], ["O", "4b", 0.5, 0.5, 0.5]], "relaxed_in": "r²SCAN", "starting_structure": "a measured one from the Crystallography Open Database"}, "ground_state": {"method": "r²SCAN", "program": "our DFT code", "energy_above_hull_meV_per_atom": 0, "magnetic_order": "none"}, "notes_on_the_results": {"notes": ["Charges from +4 to −2 were calculated, in a supercell of 54 atoms whose images lie 10.9 Å apart. There, at one mean-value k-point, away from Γ, VASP relaxed 23 defect structures with PBEsol, and then, with r²SCAN, the best at each charge that the defect held. A relaxation stops, often at its first step in the second functional, once it is predicted to gain under 4 meV more in the first or 8 meV in the second, and that gain is counted. One that runs out of steps may have up to 50 meV left. The size correction (after Kumagai and Oba) uses a static permittivity of 17.0.", "Aligned by the mean electrostatic potential, HSE06's valence-band top lies 0.74 eV below r²SCAN's, and its conduction-band bottom 0.31 eV above r²SCAN's, whose gap is 3.75 eV with the supercell's settings. Unless it is said below, a deep level stays put while those edges move, so its depth changes by that edge's shift.", "The formation energies and levels are from single points in our DFT code with r²SCAN, at the same k-point, on the structures that VASP relaxed: the perfect cell's and the defect's at charges of +4, +3, +2, +1, 0, −1 and −2. The elements' energies are our DFT code's too, as the chemical potentials are. The structures, the spins, the orbitals that decide which states count and the relaxation that follows a capture are VASP's. So are r²SCAN's own gap and band edges above.", "The level (+4/0) takes more than one electron at once (negative U), and there the charge +3 lies 0.36 eV higher, +2 lies 0.02 eV higher and +1 lies 0.23 eV higher.", "At a charge of −2, it has 6 Sr at 2.57 Å, where O had 6 Sr at 2.58 Å. At a charge of −1, with one unpaired electron and 70% of the atoms' spin on one C, it has 6 Sr at 2.53 to 2.65 Å, where O had 6 Sr at 2.58 Å. At a charge of 0, with two unpaired electrons and 76% of the atoms' spin on one C, it has 6 Sr at 2.64 to 2.68 Å, where O had 6 Sr at 2.58 Å. At a charge of +4, it has 3 O at 1.47 Å and 3 Sr at 2.57 Å, where O had 6 Sr at 2.58 Å, and lies 2.4 Å off the site, and 3 O atoms have moved 0.7 Å off their sites.", "Where a closed shell's last filled and first empty orbitals lay close in energy and were at least partly localised, our DFT code relaxed it in r²SCAN both without spin and as a triplet. For the charge of +2, where they lay 0.46 eV apart, the triplet was then relaxed in VASP too, and there it lies 0.59 eV lower than the closed shell, and so takes its place. No state with opposed spins and no net moment was sought.", "At a charge of +4 the defect can capture an electron from the conduction-band bottom, which frees 2.42 eV. The atoms then rearrange, by 13.7 amu^½ Å in mass-weighted distance, and give 1.39 eV to phonons, so the emission peaks at 1.03 eV. Of that relaxation, 0.30 eV is the correction for the cell's size, mostly for the ions' polarisation beyond it. The motion and its forces are only those within the cell. An atom moves by 1.5 Å or more, so that distance is too long if a like site lies nearer. By the forces that set off that motion, the phonons' mean energy is 30 meV, and so the Huang–Rhys factor is 47. That makes the band 0.48 eV wide at half its height in the cold, and 0.67 eV at 300 K. The two states' parabolas cross 0.19 eV up, which is the classical barrier to capture without light. Any error in HSE06's gap passes into these energies. This capture is at the level (+4/+3), 2.37 eV above the valence-band top and 2.42 eV below the conduction-band bottom. That isn't among the levels above, since the state at a charge of +3 misses being stable by 0.36 eV where it comes nearest. In that state, with one unpaired electron and 84% of the atoms' spin on one C and one O, it has 1 O at 1.23 Å and 2 Sr at 2.74 Å, where O had 6 Sr at 2.58 Å, and one O atom has moved 2.2 Å towards the defect's site. One pair of parabolas doesn't describe so long a move, so the phonons' energy, the Huang–Rhys factor and the barrier can't be trusted. In our tests in GaN, this method's emission peaks were 0.15 to 0.9 eV too low.", "O₂ is taken as no richer than at 1000 K and 1 bar, and all else is at 0 K. With the Fermi level less than 1.22 eV above the valence-band top its energy is below zero, so it would form until it had pushed the Fermi level back.", "The size correction reaches 2.0 eV, so the energy at a charge of +4 is less sure. No charge more positive than +4 was calculated, though it may reach one, so a level may be missing, and the formation energy too high. Each charge's spin was chosen in PBEsol, unless a triplet was run as above, and at a k-point that splits degenerate levels, so a higher one may be the true one. At a charge of +4 it has moved so far that it is really an interstitial beside a vacancy. Only the nearest neighbours are listed, so longer bonds may be left out. HSE06 often makes so wide a gap too narrow, by a few tenths of an eV or, in the widest, by over 2 eV, so levels may lie further from one edge or both than is given, and one just inside the true gap may be missed. The edges' error also passes into the formation energies of charged states, and of those with a shallow or localised carrier.", "The remaining notes are on the crystal's structure and ground state.", "Learned potentials relaxed some other structures of this formula and put them higher, and DFT didn't calculate them, so one may still be lower."]}, "run_times": {"this_property": ["Our DFT code, r²SCAN single point, 9 runs: from 2 s (2 atoms, 7×7×7 k-mesh) to 2.6 min (54 atoms, 1 k-point, spin-polarised, charged cell) on 4 vCPUs, summing to 8.2 min.", "Our DFT code, HSE06 single point with band energies (2 atoms, 5×5×5 k-mesh, bands at 2 k-points): 4 s on 16 vCPUs (AMD EPYC).", "Our DFT code, r²SCAN single point with band energies (2 atoms, 8×8×8 k-mesh, bands at 4 k-points): 2 s on 4 vCPUs (AMD EPYC).", "Our DFT code, r²SCAN DFPT Γ-point phonons, permittivity and Born charges with their ground state (2 atoms, 7×7×7 k-mesh, 7×7×7 k-mesh for the density and further k-points of its own for the field's response): 7 s on 4 vCPUs (AMD EPYC).", "pydefect, finite-size charge corrections, 29 runs: 2 to 3 s each on 4 vCPUs, summing to 64 s.", "Our DFT code, r²SCAN relaxation of a supercell's atoms, to compare its spins, 2 runs (54 atoms, 1 k-point): 1.7 min (3 steps) and 7.6 min (spin-polarised, 5 steps) on 4 vCPUs (Intel Xeon).", "Its runs, timed or not, include those on the perfect crystal, and any on an element, but not those behind its hull of competing phases."]}}